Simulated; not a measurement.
{"reaction": "AsMe2(SH) → AsMe2 + SH", "what": "Loss of SH from dimethyl(sulfanyl)arsine as a radical, in the gas", "ligands": {"Me": "methyl", "SH": "sulfanyl"}, "about": "Each species is calculated as one uncharged molecule in vacuum, in its lowest form found, whatever its form in a real solid, liquid or vapour. Molecules are chosen to fill series, and some have never been made.", "series": ["Loss of SH from MMe2(SH) as a radical, in the gas", "Loss of X from AsMe2X as a radical, in the gas", "Loss of SH from As(SH)Z2 as a radical, in the gas"], "method": {"program": "The DFT code, in Gaussian basis sets, with all electrons and scalar relativity (X2C).", "structures": "Shapes, conformers and spins were searched with the learned potential OrbMol-v2. The lowest few of each spin were then relaxed in PBE0-D3(BJ), which also gave the harmonic vibrations. That used x2c-TZVPPall on C and H, and the energies' basis on other atoms.", "energies": "Single points on those structures, each with a search for lower electronic states, in x2c-TZVPPall (quadruple zeta from K on) with added diffuse functions, and with no counterpoise correction. Open shells are unrestricted, and so is a singlet where that lowers it. Each species has the spin that is lowest in ωB97M-V, which is the main method. ωB97M(2) is a double hybrid.", "CCSD(T)": "On restricted Hartree–Fock orbitals, in x2c-TZVPPall, plus MP2's change on going to x2c-QZVPPall with added diffuse functions. Hf to Hg instead have cc-pwCVTZ-PP and cc-pwCVQZ-PP, with core potentials. The valence is correlated, with any shells just under it, and the rest is frozen. It isn't extrapolated to a complete basis.", "thermal_terms": "An ideal gas at 1 bar, of rigid rotors with PBE0-D3(BJ)'s unscaled harmonic vibrations. The entropy of modes under about 100 cm⁻¹ is damped by Grimme's formula. Only one conformer counts, so entropies and free energies of floppy molecules are rough. All the methods share these terms, and the spin–orbit shift.", "charges_and_bond_orders": "Intrinsic charges and spin populations come from the DFT code's own form of intrinsic atomic orbitals, and bond orders are Wiberg–Mayer indices in similar orbitals.", "spin_orbit_coupling": "Only degenerate radicals' first-order lowering is counted, from their PBE0 orbitals, or for a free atom from the DFT code's built-in PBE atom."}, "check_against_measurements": "This reaction counts as unchecked, as the check had too few cases like it. On 36 measured main-group bond enthalpies (nearly all to H, halogens or alkyls, and none of them to Ga or In), ωB97M-V is off by a mean of 10 kJ/mol (3.1%), and passes the marks that were set beforehand.", "check_of_the_search": "Of 139 random reactions that were searched again, with 2.5 times the effort and other random starts, 0 of 263 species and 2 of 32 saddles came out over 4 kJ/mol lower. The largest fall in a barrier was 41 kJ/mol (13%). The reaction enthalpies moved by a mean of 0.1 kJ/mol (0.04%). That leaves out 1 whose repeat hadn't ended.", "products_less_reactants": {"enthalpy_at_298_K_kJ_per_mol": {"ωB97M-V": 269.5, "PBE0-D3(BJ)": 271.9, "r²SCAN-D4": 265.1, "ωB97M(2)": 275.2, "CCSD(T)": 266.6}, "agreement": "The 5 values agree on its sign. They span 10 kJ/mol, or 4% of ωB97M-V's.", "its_parts_kJ_per_mol": {"ωB97M-V electronic energy": 280.2, "spin–orbit shift": -2.3, "PBE0-D3(BJ) zero-point energy": -12.1, "heating to 298 K": 3.7}, "PBE0-D3(BJ)_entropy_at_298_K_J_per_mol_K": 149, "ωB97M-V_Gibbs_energy_at_1_bar_kJ_per_mol": {"298 K": 225, "500 K": 195, "700 K": 165}, "D3(BJ)_dispersion's_part_of_PBE0's_value_kJ_per_mol": 9.0}, "the_broken_bond_in_PBE0-D3(BJ)": {"ligand": "SH", "distances_Å": {"As–S": 2.252}, "bond_order": 0.96, "relaxed_force_constant_N_per_m": 197, "ligand's_intrinsic_charge_e": -0.2, "ligand's_Bader_charge_e": -0.36, "electronic_energy_to_part_the_unrelaxed_fragments_kJ_per_mol": 283, "their_relaxation_afterwards_kJ_per_mol": {"the rest": -1, "the ligand": 0}}, "ceilings_on_the_rate": {"method": "A rough ceiling, as no path was searched: the equilibrium constant, times the rate at which the two products would rejoin if every collision of hard spheres 5 Å across did so, and at most kT/h. A barrier to rejoining, a change of spin or the need to line up makes the real rate lower, perhaps by powers of ten. It's the forward rate alone, in the high-pressure limit, so a small molecule at a reactor's pressure can be far slower, and a surface far faster. The rates aren't checked against measurements, and an error of 10 kJ/mol changes one 8-fold at 300 °C. The methods share their entropies, whose error can be tenfold too, and isn't in the spread.", "200 °C": {"log10_of_the_rate_per_s": {"ωB97M-V": -12.1, "PBE0-D3(BJ)": -12.3, "r²SCAN-D4": -11.6, "ωB97M(2)": -12.7, "CCSD(T)": -11.7}, "spread_across_methods_in_powers_of_ten": 1.1, "in_ωB97M-V": {"set_by": "the products' parting", "ΔH_kJ_per_mol": 269, "log10_of_the_prefactor_of_exp(−ΔH/RT)_per_s": 17.7}}, "300 °C": {"log10_of_the_rate_per_s": {"ωB97M-V": -6.9, "PBE0-D3(BJ)": -7.1, "r²SCAN-D4": -6.5, "ωB97M(2)": -7.4, "CCSD(T)": -6.6}, "spread_across_methods_in_powers_of_ten": 0.9, "in_ωB97M-V": {"set_by": "the products' parting", "ΔH_kJ_per_mol": 269, "log10_of_the_prefactor_of_exp(−ΔH/RT)_per_s": 17.6}}, "400 °C": {"log10_of_the_rate_per_s": {"ωB97M-V": -3.3, "PBE0-D3(BJ)": -3.5, "r²SCAN-D4": -2.9, "ωB97M(2)": -3.7, "CCSD(T)": -3.1}, "spread_across_methods_in_powers_of_ten": 0.8, "in_ωB97M-V": {"set_by": "the products' parting", "ΔH_kJ_per_mol": 268, "log10_of_the_prefactor_of_exp(−ΔH/RT)_per_s": 17.5}}}, "species": [{"species": "AsMe2(SH)", "name": "dimethyl(sulfanyl)arsine", "formula": "C2H7AsS", "spin": "singlet", "starts_relaxed": {"by the learned potential": 24, "by DFT, until clearly higher": 2}, "in_PBE0-D3(BJ)": {"bonds_to_the_centre": [{"ligand": "Me", "count": 2, "distances_Å": {"As–C": 1.961}, "bond_order": 0.97, "relaxed_force_constant_N_per_m": 244, "ligand's_intrinsic_charge_e": -0.17}, {"ligand": "SH", "count": 1, "distances_Å": {"As–S": 2.252}, "bond_order": 0.96, "relaxed_force_constant_N_per_m": 197, "ligand's_intrinsic_charge_e": -0.2}], "angles_degrees": {"C–As–C": [96], "C–As–S": [97]}, "centre's_charge_e": {"intrinsic": 0.53, "Bader": 0.91}, "dipole_moment_D": 1.51, "highest_filled_level_eV": -7.03, "orbital_gap_eV": 6.49, "zero_point_energy_kJ_per_mol": 218.9, "entropy_at_298_K_J_per_mol_K": 355, "strongest_harmonic_infrared_bands_[cm⁻¹,km/mol]": [[383, 21], [590, 26], [916, 19], [1460, 18], [3055, 18]], "atoms_Å": "As 0.000 0.000 0.000; C 1.338 -1.424 -0.165; H 2.282 -0.987 -0.485; H 1.022 -2.179 -0.883; H 1.470 -1.885 0.816; C -1.546 -1.178 0.259; H -1.468 -1.635 1.246; H -2.456 -0.582 0.211; H -1.580 -1.957 -0.502; S -0.291 0.373 -2.201; H -0.163 1.703 -2.097"}}, {"species": "AsMe2", "name": "dimethylarsenic", "formula": "C2H6As", "spin": "doublet", "⟨S²⟩_in_ωB97M-V": 0.753, "starts_relaxed": {"by the learned potential": 16, "by DFT, until clearly higher": 1}, "in_PBE0-D3(BJ)": {"bonds_to_the_centre": [{"ligand": "Me", "count": 2, "distances_Å": {"As–C": 1.963}, "bond_order": 1.01, "relaxed_force_constant_N_per_m": 243, "ligand's_intrinsic_charge_e": -0.17}], "angles_degrees": {"C–As–C": [96]}, "centre's_charge_e": {"intrinsic": 0.34, "Bader": 0.58}, "centre's_intrinsic_spin_population": 0.99, "dipole_moment_D": 1.13, "highest_filled_level_eV": -5.79, "orbital_gap_eV": 3.56, "zero_point_energy_kJ_per_mol": 190.6, "entropy_at_298_K_J_per_mol_K": 309, "strongest_harmonic_infrared_bands_[cm⁻¹,km/mol]": [[589, 31], [912, 22], [1459, 19], [3046, 22], [3156, 14]], "atoms_Å": "As 0.000 0.000 0.000; C 1.621 -0.310 -1.063; H 2.457 0.257 -0.650; H 1.878 -1.371 -1.050; H 1.450 0.003 -2.092; C 0.733 -0.680 1.690; H -0.020 -0.608 2.472; H 1.035 -1.723 1.577; H 1.607 -0.094 1.979"}}, {"species": "SH", "name": "sulfanyl radical", "formula": "HS", "smiles": "[SH]", "spin": "doublet", "⟨S²⟩_in_ωB97M-V": 0.753}], "run_times": ["search over shapes, conformers and spins, with the learned potential OrbMol-v2, 3 runs (2 to 11 atoms): 11 to 42 s each on 4 vCPUs (AMD EPYC, Intel Xeon).", "PBE0-D3(BJ) relaxations and vibrations, in the DFT code, 3 runs (2 to 11 atoms): 5 to 66 s each on 4 vCPUs (AMD EPYC).", "single points in four functionals, with PBE0's charges and bond orders, in the DFT code, 3 runs (2 to 11 atoms): 8 to 56 s each on 4 vCPUs (AMD EPYC).", "CCSD(T) in a triple-zeta basis, and MP2 in a quadruple-zeta one, in the DFT code (11 atoms): 37 s on 16 vCPUs (AMD EPYC).", "CCSD(T) in a triple-zeta basis, and MP2 in a quadruple-zeta one, in the DFT code (9 atoms): 69 s on 8 vCPUs (AMD EPYC).", "CCSD(T) in a triple-zeta basis, and MP2 in a quadruple-zeta one, in the DFT code (2 atoms): 4 s on 4 vCPUs (AMD EPYC).", "PBE0-D3(BJ) single points of the two unrelaxed fragments, in the DFT code (9 atoms): 5 s on 4 vCPUs (AMD EPYC)."]}